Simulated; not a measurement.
{"formula": "Mg2Si", "space_group": "Fm-3m", "property": "point defect", "of": {"defect": "Si vacancy"}, "method": {"name": "r²SCAN supercell at one k-point, searched from several starting structures in PBEsol, corrected for its size, and set against HSE06's band edges, with the energies of the states that are stable or nearly so from a larger supercell of 108 atoms", "program": "VASP 6.6.1, with our DFT code for the band edges and the permittivity, and pydefect 0.10.1 for the correction", "known_error": "Seven anion vacancies' levels were 0.6 eV from measured ones on average; formation energies were 0.5 eV off for Schottky and Frenkel pairs, nearly all in halides, and a like calculation of neutral oxygen vacancies was 0.8 eV off; those tests had no larger supercell."}, "notes": ["Charges from +4 to +2 were calculated, in a supercell of 48 atoms whose images lie 11.0 Å apart. There, at one mean-value k-point, away from Γ, VASP relaxed five defect structures with PBEsol, and then, with r²SCAN, the best at each charge that the defect held. A relaxation stops, often at its first step in the second functional, once it is predicted to gain under 4 meV more in the first or 8 meV in the second, and that gain is counted. One that runs out of steps may have up to 50 meV left. The size correction (after Kumagai and Oba) uses a static permittivity of 19.7.", "Aligned by the mean electrostatic potential, HSE06's valence-band top lies 0.18 eV below r²SCAN's, and its conduction-band bottom 0.06 eV below r²SCAN's, whose gap is 0.45 eV with the supercell's settings. Unless it is said below, a deep level stays put while those edges move, so its depth changes by that edge's shift."], "caution": "Some of these results are doubtful; see the notes after them.", "values": {"host_band_gap_eV": 0.56, "stable_charges": [2, 1, 0], "further_charges_may_be_stable": true, "transition_levels": [{"charges": "+2/+1", "above_valence_band_eV": 0.53, "below_conduction_band_eV": 0.04, "kind": "shallow donor"}, {"charges": "+1/0", "above_valence_band_eV": 0.55, "below_conduction_band_eV": 0.01, "kind": "shallow donor"}], "formation_energy_with_fermi_level_at_valence_band_top_eV": {"+2": 1.05, "+1": 1.58, "0": 2.13}, "formation_energy_with_fermi_level_in_mid_gap_eV": 1.62, "growth_for_these_energies": {"favours_the_defect": "most", "chemical_potentials_from_elements_at_0_K_eV": {"Si": -0.61}, "in_equilibrium_with": ["elemental Mg"]}, "opposite_growth": {"chemical_potentials_from_elements_at_0_K_eV": {"Si": 0.0}, "in_equilibrium_with": ["elemental Si"], "adds_to_formation_energy_eV": 0.61}}, "structure": {"cell": {"a": 6.338}, "sites": [["Mg", "8c", 0.25, 0.25, 0.25], ["Si", "4a", 0, 0, 0]], "relaxed_in": "r²SCAN", "starting_structure": "a measured one from the Crystallography Open Database"}, "ground_state": {"method": "r²SCAN", "program": "our DFT code", "energy_above_hull_meV_per_atom": 0, "magnetic_order": "none"}, "notes_on_the_results": {"notes": ["With r²SCAN, VASP also relaxed the states that are stable or nearly so in a larger supercell, of 108 atoms whose images lie 14.2 Å apart, and corrected them likewise. That changed their energies by −0.14 eV at +2. The results include those changes, while the structures and any other state's energy are the first cell's. Counting from the valence-band top, the first cell alone gave (+2/+1) shallow, about 0.039 eV from the conduction-band bottom by a hydrogen-like model; (+1/0) shallow, under 0.01 eV from the conduction-band bottom by a hydrogen-like model. A still larger cell might move the formation energy by up to as much again, either way.", "The level (+2/+1) is shallow: no supercell had that charge, and a hydrogen-like model with a calculated band mass of 0.28 free-electron masses binds it by roughly 0.039 eV. The level (+1/0) is shallow: no supercell had that charge, and a hydrogen-like model with a calculated band mass of 0.28 free-electron masses binds it by under 0.01 eV.", "At a charge of +2, its 8 nearest Mg (at first 2.74 Å away) move about 0.05 Å outwards.", "No run was made at a charge of +1 and 0, so a deeper state there isn't ruled out. No run was made at a negative charge, since the search stops where PBEsol shows no level of the defect's own for more electrons, so such a state isn't ruled out.", "The remaining notes are on the crystal's structure and ground state.", "In r²SCAN, a gap as narrow as this crystal's is often half the real one, or less."]}, "run_times": {"this_property": ["Our DFT code, r²SCAN single point (3 atoms, 5×5×5 k-mesh): 4 s on 4 vCPUs (AMD EPYC).", "Our DFT code, HSE06 single point with band energies (3 atoms, 6×6×6 k-mesh, bands at 1 k-point): 7 s on 16 vCPUs (AMD EPYC).", "Our DFT code, r²SCAN single point with band energies (3 atoms, 7×7×7 k-mesh, bands at 4 k-points): 4 s on 4 vCPUs (AMD EPYC).", "Our DFT code, r²SCAN DFPT Γ-point phonons, permittivity and Born charges with their ground state (3 atoms, 6×6×6 k-mesh, 9×9×9 k-mesh for the density and further k-points of its own for the field's response): 16 s on 4 vCPUs (AMD EPYC).", "pydefect, finite-size charge corrections, 7 runs: 2 to 3 s each on 4 vCPUs (AMD EPYC), summing to 20 s.", "Its runs, timed or not, include those on the perfect crystal, and any on an element, but not those behind its hull of competing phases."]}}